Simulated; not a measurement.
{"formula": "MnPtI6", "space_group": "P-31m", "property": "effective masses", "method": {"name": "r²SCAN+U+rVV10 without spin–orbit coupling or phonons, as the bare bands' conductivity masses, averaged over each edge's carriers at 300 K", "program": "The DFT code and BoltzTraP2 26.3.1", "known_error": "We have no test on magnets, whose masses depend strongly on the functional and the U."}, "notes": ["A carrier's mass is the harmonic mean over directions.", "The distance to the next band is the least at one k-point, among the states within 0.1 eV of the edge.", "Spin–orbit coupling on its heavy atoms can change the masses markedly.", "The moments are held in their order, which a real crystal may have lost at 300 K. Another order, even of nearly the same energy, can halve or double a heavy mass.", "These masses can depend strongly on the U, and with the same U two codes differed by a quarter in one of our tests. Real carriers in such a crystal may hop as small polarons, which are left out.", "The remaining notes are on the crystal's structure and ground state.", "In our tests on five chlorides and bromides, the gap in r²SCAN with a U was up to 1.5 eV too narrow.", "With spin–orbit coupling a gap in r²SCAN+U+rVV10 is usually too narrow, so it needn't be nearer the real one than the gap without.", "r²SCAN+U+rVV10 can choose the wrong magnetic order, or give one to a crystal that really has none."], "caution": "The crystal's structure or ground state is in some doubt; see the notes after the results.", "structure": {"cell": {"a": 6.979, "c": 6.906}, "sites": [["Mn", "1a", 0, 0, 0], ["Pt", "1b", 0, 0, 0.5], ["I", "6k", 0.3135, 0, 0.2709]], "relaxed_in": "r²SCAN+U+rVV10 (U = 1.7 eV on Mn)", "starting_structure": "a calculated one from the Alexandria database"}, "values": {"electron_mass_mₑ": 2.0, "electron_masses_by_direction_mₑ": {"in the ab plane": 3.0, "along c": 1.2}, "electron_density_of_states_mass_mₑ": 6.7, "effective_density_of_conduction_states_at_300_K_per_cm3": 4.4e+20, "distance_to_the_next_conduction_band_of_its_spin_eV": 0.0, "hole_mass_mₑ": 2.0, "hole_masses_by_direction_mₑ": {"in the ab plane": 1.7, "along c": 3.4}, "hole_density_of_states_mass_mₑ": 3.5, "effective_density_of_valence_states_at_300_K_per_cm3": 1.7e+20, "distance_to_the_next_valence_band_of_its_spin_eV": 0.0}, "ground_state": {"method": "r²SCAN+U+rVV10", "program": "dft", "energy_above_hull_meV_per_atom": 36, "magnetic_order": "antiferromagnetic"}, "notes_on_the_results": {"notes": ["The magnetic cell is twice as large as the crystal's primitive cell. That folds the bands, so the next band can be the same one, brought from another wavevector.", "The remaining notes are on the crystal's structure and ground state.", "The ground state's band edges weren't searched for again with spin–orbit coupling, so its gap with that may be too wide."]}, "run_times": {"this_property": ["r²SCAN+U+rVV10 single point with band energies, 6 runs (16 atoms, 75 k-points, spin-polarised): from 23 s (bands at 1 k-point) to 3.2 min (bands at 320 k-points) on 16 vCPUs (Intel Xeon), summing to 11 min.", "BoltzTraP2, band interpolation and Boltzmann transport (16 atoms, 20 bands, 352 irreducible k-points): 5 s on 4 vCPUs (Intel Xeon).", "Together these used 2.8 vCPU-hours."]}}